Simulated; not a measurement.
{"formula": "C6H4F2", "space_group": "P2_1/c", "property": "orbital make-up of the electronic states", "method": {"name": "r²SCAN+rVV10, with Löwdin's projections of the states", "program": "our DFT code", "known_error": "In our tests on 61 crystals, our DFT code and VASP agreed within 0.05 eV on a centre and 1 point on a share nine times in ten, but another choice of orbitals often changes a share by 10 to 60% of itself, and typically moves a centre by 0.1 eV, or by 0.3 for an early metal's d and 0.7 for a metal's p."}, "notes": ["Our DFT code projects the states on free atoms' orbitals, made orthogonal by Löwdin's method, and our own script averages over energy, so counts and shares are approximate.", "A shell's centre is the mean energy of the middle 80% of its filled states, over all its element's atoms, and its marks are the means around their 10% and 90% points. Its count includes its share of the bonds, so a formally empty shell has one too.", "What a shell has below the lowest energy that is counted, as in the 2s bands of N, O and F, is left out, so its count can be short.", "Energies are from the valence-band top, and states are counted down to −12 eV. A shell may have gaps between its marks, so its centre is a mean and needn't be a level. Weight in a distant band can pull a mark far out, and the centre too.", "The shares of the highest filled and the lowest empty state are means over any states that are degenerate with them. Those within 0.3 eV can differ, since a flatter band nearby can outweigh that state.", "The rest of the states lies in shells that aren't named, such as most elements' outer s, or in no orbital, as between the atoms.", "The remaining notes are on the crystal's structure and ground state.", "In a crystal of molecules, the gap in r²SCAN+rVV10 was typically 35 to 45% narrower than by G₀W₀ in our tests."], "values": {"filled_shells": {"C 2p": {"electrons_per_atom": 2.7, "centre_eV": -4.44, "lower_mark_eV": -9.3, "upper_mark_eV": -0.4}, "H 1s": {"electrons_per_atom": 0.7, "centre_eV": -5.33, "lower_mark_eV": -9.5, "upper_mark_eV": -2.8}, "F 2p": {"electrons_per_atom": 5.3, "centre_eV": -5.64, "lower_mark_eV": -8.9, "upper_mark_eV": -2.7}}, "shares_within_0.3_eV_of_the_valence_band_top_percent": {"C 2p": 84, "F 2p": 15, "the rest": 1}, "shares_within_0.3_eV_of_the_conduction_band_bottom_percent": {"C 2p": 91, "F 2p": 2, "the rest": 7}, "shares_of_the_highest_filled_state_percent": {"C 2p": 85, "F 2p": 14, "the rest": 1}, "shares_of_the_lowest_empty_state_percent": {"C 2p": 90, "F 2p": 2, "H 1s": 1, "the rest": 7}}, "structure": {"cell": {"a": 7.273, "b": 5.77, "c": 12.164, "beta": 112.54}, "sites": [["C", "4e", 0.1582, 0.1676, 0.1683], ["C", "4e", 0.1708, 0.1932, 0.2849], ["C", "4e", 0.2304, 0.5314, 0.6341], ["C", "4e", 0.2552, 0.017, 0.3651], ["C", "4e", 0.316, 0.7081, 0.7157], ["C", "4e", 0.3267, 0.682, 0.831], ["H", "4e", 0.0926, 0.1954, 0.6044], ["H", "4e", 0.116, 0.1538, 0.8141], ["H", "4e", 0.2231, 0.549, 0.5439], ["H", "4e", 0.3742, 0.6358, 0.1915], ["F", "4e", 0.2661, 0.0323, 0.4779], ["F", "4e", 0.4036, 0.6508, 0.4123]], "relaxed_in": "r²SCAN+rVV10", "starting_structure": "a measured one from the Crystallography Open Database"}, "ground_state": {"method": "r²SCAN+rVV10", "program": "our DFT code", "energy_above_hull_meV_per_atom": 263, "magnetic_order": "none"}, "notes_on_the_results": {"notes": ["The remaining notes are on the crystal's structure and ground state.", "Its volume ends 7% smaller than in the measured structure from which it began. The calculation leaves out thermal and zero-point expansion.", "Another structure of this formula, in space group C2/c, made of separate C₆H₄F₂ molecules whose atoms are bonded differently, lies 11 meV per atom below the crystal."]}, "run_times": {"this_property": ["Our DFT code, r²SCAN+rVV10 single point with density of states (48 atoms, 60 k-points, 400-point k-mesh for the density of states): 36 s on 16 vCPUs (AMD EPYC)."]}}